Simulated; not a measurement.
{"molecule": "Mg(O2CH)2", "what": "The cross section and rate for the ionisation of bis(formato)magnesium by electrons, with its polarisability, in the gas", "formula": "C2H2MgO4", "ligands": {"O2CH": "formato"}, "about": "Each species is calculated as one molecule in vacuum, in its lowest form found. Molecules are chosen to fill series, and some have never been made.", "series": ["The ions of M(O2CH)2, in the gas", "The ions of MgX2, in the gas"], "method": {"structure": "The lowest form found of the neutral, a singlet, from starts that the learned potential OrbMol-v2 proposed. It was relaxed in ωB97X-D3(BJ), in PySCF.", "cross_section": "The binary-encounter-Bethe (BEB) model of Kim and Rudd (Phys. Rev. A 50, 3954), a formula with no fitted constant, on the binding and kinetic energies of Hartree–Fock orbitals from PySCF 2.15.1. Those are in def2-TZVP. The level with the largest share (100%) of the orbital that ωB97X-D3(BJ)'s ion lacks is moved to ωB97M-V's vertical ionisation energy, as is any that lies above that, and the others keep Hartree–Fock's energies, which are often too deep. The rates depend strongly on those levels, so they're rougher than the peak. It's the total over all the ions that a collision gives, but leaves out excitation followed by autoionisation. Orbitals of like energies are listed together. Atoms beyond Ne have that basis uncontracted, and SBKJC core potentials, after Huo and Kim (Chem. Phys. Lett. 319, 576). Ionisation from those cores is left out.", "on_G₀W₀'s_levels": "The same sum, on ωB97X-D3(BJ)'s orbitals in that basis, with their binding energies from PySCF's G₀W₀ (density-fitted, by analytic continuation), and with no level moved. Each estimates a band of the photoelectron spectrum, without spin–orbit coupling, though beyond about 20 eV a real band often breaks up into satellites. Levels that DFT puts deeper than 40 eV only keep DFT's energies, and are marked so. A level's make-up is Löwdin's, in the free atoms' orbitals.", "dipole_and_polarisability": "ωB97M-V without its VV10 term, in PySCF, with all electrons in x2c-TZVPPall and diffuse functions. The polarisability is the electronic part alone, from the dipole in small static fields."}, "checks_against_measurements": ["On 13 measured peak cross sections of main-group molecules (etchants, CO2 and halides of Si, Ga, Ge and Sn), BEB on Hartree–Fock's levels is off by a mean of 1.54 Å² (20.6%), and it misses the limits that were set beforehand (20% in values, 50% in their differences, and 85% of those with the right sign). Its mean signed error is -9.8%, and its largest is 3.71 Å². Its differences between related molecules are 38% off, and 10 of the 11 that are clearly not zero have the right sign. On those 13, BEB on G₀W₀'s levels is off by 22.7%, and misses the limits too. On 7 more (alcohols, oxides of nitrogen and C2H2), which are too few to judge, the two are off by 12.5% and 20.6%, or 16.1% and 19.5% with a rough value for SiMe4.", "The rates, and the cross sections away from the peak, aren't checked.", "On 240 measured photoelectron bands up to 20 eV, of 50 small closed-shell molecules with no metal (matched in order), G₀W₀ is off by a mean of 0.24 eV (1.6%) and at most 1.0 eV, which passes the limit of 3% that was set beforehand. On 58 measured first bands of closed shells, many with heavy atoms, G₀W₀ is off by a mean of 0.15 eV (1.3%) and at most 0.5 eV, which passes the limit of 3% that was set beforehand. Radicals' aren't checked.", "On 16 measured polarisabilities (of hydrides, halides, three metallocenes and OsO4), ωB97M-V is off by a mean of 0.31 Å³ (3.6%), which passes the limit of 6% that was set beforehand, as do its trends. It had no case like this one, so this counts as unchecked."], "doubts": ["Some of these results are doubtful; see the notes after them."], "vertical_ionisation_energy_eV": {"ωB97M-V": 11.65, "PBE0-D3(BJ)": 11.14, "r²SCAN-D4": 10.59, "B2GP-PLYP-D3(BJ)": 11.59, "CCSD(T)": 11.83}, "Hartree–Fock_orbitals_[binding_eV,kinetic_eV,electrons]": [[12.8, 61.3, 2, "moved to the ionisation energy"], [13.0, 60.3, 2], [13.6, 55.7, 2], [13.6, 66.2, 4], [14.2, 50.4, 2], [17.1, 46.2, 4], [18.3, 61.3, 4], [19.6, 56.1, 4], [23.0, 48.3, 4], [36.4, 77.2, 4], [39.7, 67.5, 4], [310.1, 436.1, 4], [559.7, 794.4, 8]], "BEB_cross_section_Å²": {"12 eV": 0.0206, "15 eV": 0.521, "20 eV": 2.13, "30 eV": 5.41, "50 eV": 8.73, "70 eV": 9.94, "100 eV": 10.3, "200 eV": 8.89, "500 eV": 5.58, "1000 eV": 3.48}, "its_peak": {"eV": 96, "Å²": 10.3}, "BEB_rate_coefficient_for_Maxwellian_electrons_m³_per_s": {"kT = 2 eV": {"value": 7.2e-17, "with_the_methods'_highest_and_lowest_ionisation_energies": [6.9e-17, 9.7e-17]}, "kT = 3 eV": {"value": 8.6e-16, "with_the_methods'_highest_and_lowest_ionisation_energies": [8.4e-16, 1e-15]}, "kT = 5 eV": {"value": 7.7e-15, "with_the_methods'_highest_and_lowest_ionisation_energies": [7.6e-15, 8.4e-15]}, "kT = 10 eV": {"value": 5.2e-14, "with_the_methods'_highest_and_lowest_ionisation_energies": [5.2e-14, 5.4e-14]}}, "on_G₀W₀'s_levels": {"G₀W₀_levels_[binding_eV,kinetic_eV,electrons,make-up]": [[12.0, 65.5, 8, "99% O 2p"], [12.4, 57.6, 2, "77% O 2p"], [13.1, 50.8, 2, "66% O 2p"], [15.8, 46.3, 4, "61% O 2p, 36% C 2p"], [16.6, 62.3, 4, "76% O 2p"], [17.5, 59.3, 4, "58% O 2p"], [20.8, 46.9, 4, "24% C 2p, 22% O 2p"], [31.0, 78.6, 4, "69% O 2s, 28% C 2p"], [34.0, 67.8, 4, "55% O 2s, 24% C 2s"], [283.5, 435.5, 4, "99% C 1s", "DFT's"], [523.2, 793.8, 8, "100% O 1s", "DFT's"]], "BEB_cross_section_Å²": {"12 eV": 0.00499, "15 eV": 0.905, "20 eV": 3.01, "30 eV": 6.7, "50 eV": 10.3, "70 eV": 11.6, "100 eV": 11.8, "200 eV": 10.1, "500 eV": 6.25, "1000 eV": 3.88}, "its_peak": {"eV": 91, "Å²": 11.8}, "BEB_rate_coefficient_for_Maxwellian_electrons_m³_per_s": {"kT = 2 eV": 1.2e-16, "kT = 3 eV": 1.3e-15, "kT = 5 eV": 1.1e-14, "kT = 10 eV": 6.6e-14}, "agreement": "Its first level, at 11.90 eV, is 2% above ωB97M-V's vertical ionisation energy. Its peak is 15% above that on Hartree–Fock's levels, and its rate at kT = 3 eV is 50% above theirs."}, "in_ωB97M-V": {"dipole_moment_D": 0.0, "mean_polarisability_Å³": 7.41}, "atoms_in_ωB97X-D3(BJ)_Å": "Mg 0.000 0.000 0.000; O 1.113 -1.302 -1.063; C 1.368 -0.332 -1.832; O 0.886 0.816 -1.617; H 2.021 -0.489 -2.701; O -0.115 0.497 1.951; C -1.364 0.337 1.835; O -1.878 -0.006 0.732; H -2.012 0.498 2.706", "notes_on_the_results": {"doubts": ["In r²SCAN-D4, Mg(O2CH)2⁺ at the neutral's structure slid away from the electronic state that it started in."]}, "run_times": ["ωB97X-D3(BJ) relaxations of a neutral species, with its vibrations, and its single points in four functionals and with spin–orbit coupling, and its ions at that structure, its Hartree–Fock orbitals and its dipole in small fields, in PySCF (9 atoms): 399 s on 8 vCPUs (AMD EPYC).", "ωB97X-D3(BJ) single points of a neutral and its cation, with the neutral's Hartree–Fock orbitals and G0W0 levels, in PySCF (9 atoms): 57 s on 4 vCPUs (AMD EPYC)."]}